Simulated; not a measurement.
{"formula": "BiAsO4", "space_group": "P2_1/c", "property": "point defect", "of": {"defect": "interstitial H"}, "method": {"name": "HSE06 supercell at one k-point, with the atoms held where r²SCAN left them after a search in PBEsol, and corrected for its size", "program": "VASP 6.6.1, with our DFT code for the band gap and the permittivities, and pydefect 0.10.1 for the correction", "known_error": "Hydrogen's levels were 0.09 eV from measured ones on average in eight semiconductors, though in wide gaps it came out deep where a shallow state is also seen."}, "notes": ["Charges from +1 to −1 were calculated, in a supercell of 72 atoms whose images lie 9.9 Å apart. There, at one mean-value k-point, away from Γ, VASP relaxed eleven defect structures with PBEsol, and then, with r²SCAN, the best at each charge that the defect held. A relaxation stops, often at its first step in the second functional, once it is predicted to gain under 4 meV more in the first or 8 meV in the second, and that gain is counted. One that runs out of steps may have up to 50 meV left. The size correction (after Kumagai and Oba) uses a static permittivity of 23 to 73 by axis.", "Only its likeliest places were calculated, so a lower one may have been missed. Only the nearest neighbours are listed, so longer bonds may be left out.", "In such a compound of Bi, HSE06's gap may be too wide as well as too narrow, and the levels' depths err with it.", "The remaining notes are on the crystal's structure and ground state.", "With spin–orbit coupling a gap in r²SCAN is usually too narrow, so it needn't be nearer the real one than the gap without."], "caution": "Some of these results are doubtful; see the notes after them.", "structure": {"cell": {"a": 6.744, "b": 7.206, "c": 8.301, "beta": 126.66}, "sites": [["Bi", "4e", 0.1971, 0.1323, 0.2824], ["As", "4e", 0.3137, 0.6636, 0.202], ["O", "4e", 0.1347, 0.6433, 0.6124], ["O", "4e", 0.1629, 0.5035, 0.2372], ["O", "4e", 0.3599, 0.6018, 0.0267], ["O", "4e", 0.3878, 0.2076, 0.1084]], "relaxed_in": "r²SCAN", "starting_structure": "a measured one from the Crystallography Open Database"}, "values": {"host_band_gap_eV": 4.82, "stable_charges": [1, -1], "transition_levels": [{"charges": "+1/-1", "above_valence_band_eV": 3.66, "below_conduction_band_eV": 1.16}]}, "ground_state": {"method": "r²SCAN", "program": "our DFT code", "energy_above_hull_meV_per_atom": 0, "magnetic_order": "none"}, "notes_on_the_results": {"notes": ["VASP then ran HSE06 on three of the defect's structures and on the perfect cell, with the atoms held. Those are the states that were stable in r²SCAN or might become so, and the hybrid hasn't tested any other charge. The valence-band top is the perfect cell's highest level, moved by r²SCAN's step from its k-point to the true top, and the gap of 4.8 eV is HSE06's by our DFT code. These values leave out spin–orbit coupling, which narrows the ground state's gap by 0.48 eV.", "As the Fermi level rises through the gap, the defect's charge goes from +1 to −1. (+1/−1) lies 3.66 eV above the valence-band top and 1.16 eV below the conduction-band bottom. It takes more than one electron at once (negative U), and there the charge 0 lies 0.27 eV higher.", "Counting from the valence-band top, the study from r²SCAN's energies, in the same gap, has (+1/−1) at 3.53 eV.", "At a charge of +1, it has 1 O at 1.04 Å. At a charge of −1, it has 1 As at 1.51 Å.", "Another form of this crystal is 1 meV per atom lower, so this one may be unstable to a distortion that this supercell can't hold.", "The remaining notes are on the crystal's structure and ground state.", "Without spin–orbit coupling, a wide gap in r²SCAN of an oxide of Bi is typically within about 10% of the measured edge of absorption."]}, "run_times": {"this_property": ["Our DFT code, r²SCAN single point (24 atoms, 36 k-points): 14 s on 4 vCPUs (AMD EPYC).", "Our DFT code, HSE06 single point with band energies (24 atoms, 20 k-points, bands at 5 k-points): 2.2 min on 16 vCPUs (AMD EPYC).", "Our DFT code, r²SCAN single point with band energies (24 atoms, 60 k-points, bands at 4 k-points): 23 s on 4 vCPUs (AMD EPYC).", "Our DFT code, r²SCAN DFPT Γ-point phonons, permittivity and Born charges with their ground state (24 atoms, 36 k-points, further k-points of its own for the field's response): 76 s on 16 vCPUs (AMD EPYC).", "pydefect, finite-size charge corrections, 13 runs: 2 to 3 s each on 4 vCPUs, summing to 29 s.", "Its runs, timed or not, include those on the perfect crystal, and the semilocal search for the defect's structures."]}}